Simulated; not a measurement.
{"formula": "Mg3CdTe4", "space_group": "P-43m", "property": "a dopant's or impurity's charge states, levels and formation energy", "of": {"defect": "Mo on Cd's site"}, "series": ["Guests on Cd's site in Mg3CdTe4 (P-43m)", "Mo on Cd's site in different crystals"], "results": {"r²SCAN+rVV10": {"method": {"name": "r²SCAN+rVV10 supercell at one k-point, searched from several starting structures in PBEsol, corrected for its size, and set against HSE06's band edges, with the energies of the states that are stable or nearly so from a larger supercell of 96 atoms", "program": "VASP 6.6.1 for the supercells and the alignment of the band edges, and our DFT code for the host's permittivities, gap in HSE06 and competing phases, with our own scripts for the search, the relaxations and the size correction", "known_error": "As it's run here, against 33 measured levels of 4d and 5d metals on a site (21 in Si or Ge), this method was 0.18 eV off on average, or 14% of the gap (35% at worst), and mostly too high, where guessing mid-gap is 26% off. Any that it didn't find in the gap (5) count as at its edge. That passed our mark. The tests of the method as it's run here weren't blind: the calculation, and our rules for which values count, were refined after results on those cases had been seen, though nothing was fitted to them. Formation energies were checked only for 8 interstitial 3d metals in Si, and were 0.43 eV (16%) from measured ones on average, and mostly too low.", "formation_energies": "They are VASP's, all lowered by 0.02 eV, which is our DFT code's difference from it on single points at a charge of 0, each with its own elements. That is because VASP's PAW files here are lighter."}, "values": {"host_band_gap_in_HSE06_eV": 2.75, "stable_charges": [2, 1, 0, -1], "transition_levels": [{"charges": "+2/+1", "above_valence_band_eV": 0.68, "below_conduction_band_eV": 2.08}, {"charges": "+1/0", "above_valence_band_eV": 1.33, "below_conduction_band_eV": 1.42}, {"charges": "0/-1", "above_valence_band_eV": 2.14, "below_conduction_band_eV": 0.61}], "formation_energy_with_fermi_level_at_valence_band_top_eV": {"+3": 1.43, "+2": 0.79, "+1": 1.47, "0": 2.81, "-1": 4.95}, "formation_energy_with_fermi_level_in_mid_gap_eV": 2.81, "growth_for_these_energies": {"favours_the_defect": "most", "chemical_potentials_from_elements_at_0_K_eV": {"Mo": -0.03, "Cd": -0.54}, "in_equilibrium_with": ["solid Mo₃Te₄ from the Materials Project", "solid MgMo₆Te₆ (structure by analogy)", "solid CdTe from the Materials Project", "solid MgTe from the Materials Project"]}, "unpaired_electrons": {"+2": 2, "+1": 3, "0": 4, "-1": 5}, "capture_of_a_carrier": {"charge_before": 1, "captures": "electron", "zero_phonon_line_eV": 1.42, "relaxation_energy_eV": 0.29, "mean_phonon_energy_meV": 24, "huang_rhys_factor": 12.0, "classical_barrier_to_nonradiative_capture_eV": 1.11, "emission_peak_if_radiative_eV": 1.13, "emission_width_at_300_K_eV": 0.3}}, "bader_charges": {"method": "Bader's partition of r²SCAN+rVV10's density in our DFT code, on VASP's structures and spins, in units of e. They are usually much smaller than formal charges.", "by_the_cell's_charge": {"+2": {"guest": 0.96, "atom_that_it_replaces": 0.62, "nearest_neighbours": [{"element": "Te", "count": 4, "mean_charge": -1.09, "in_the_perfect_crystal": -1.36}]}, "+1": {"guest": 0.93, "atom_that_it_replaces": 0.62, "nearest_neighbours": [{"element": "Te", "count": 4, "mean_charge": -1.25, "in_the_perfect_crystal": -1.36}]}, "0": {"guest": 0.79, "atom_that_it_replaces": 0.62, "nearest_neighbours": [{"element": "Te", "count": 4, "mean_charge": -1.39, "in_the_perfect_crystal": -1.36}]}, "−1": {"guest": 0.53, "atom_that_it_replaces": 0.62, "nearest_neighbours": [{"element": "Te", "count": 4, "mean_charge": -1.5, "in_the_perfect_crystal": -1.36}]}}}, "second_code": {"method": "Our DFT code repeated the stable states in r²SCAN+rVV10 as single points on VASP's structures and spins, with its own PAW files and its own energies of the elements. It then searched each for a lower electronic state, with the spin free and the atoms held. The structures, the band edges, any change in a larger supercell and any hydrogen-like estimate are taken from the first calculation, so those aren't checked.", "levels_above_valence_band": {"(+2/+1)": {"VASP_eV": 0.68, "dft_eV": 0.67, "difference_as_percent_of_the_gap": -0.2}, "(+1/0)": {"VASP_eV": 1.33, "dft_eV": 1.33, "difference_as_percent_of_the_gap": 0.0}, "(0/−1)": {"VASP_eV": 2.14, "dft_eV": 2.15, "difference_as_percent_of_the_gap": 0.3}}, "formation_energy_from_the_elements_in_mid_gap": {"VASP_eV": 3.34, "dft_eV": 3.32, "difference_as_percent": -0.6}, "search_by_charge": {"+2": "It found no state more than 0.05 eV lower.", "+1": "It found no state more than 0.05 eV lower.", "0": "It found no state more than 0.05 eV lower.", "−1": "It found no state more than 0.05 eV lower."}}}, "HSE06": {"method": {"name": "HSE06 supercell at one k-point, with the atoms relaxed from where r²SCAN+rVV10 left them after a search in PBEsol, and corrected for its size, with r²SCAN+rVV10's changes of energy in a larger supercell of 96 atoms", "program": "Our DFT code, after the semilocal runs in VASP 6.6.1, with our own scripts for the search, the relaxations and the size correction", "known_error": "As it's run here, against 33 measured levels of 4d and 5d metals on a site (21 in Si or Ge), this method was 0.12 eV off on average, or 10% of the gap (32% at worst), and mostly too high, where guessing mid-gap is 26% off. Any that it didn't find in the gap (6) count as at its edge. That passed our mark. The tests of the method as it's run here weren't blind: the calculation, and our rules for which values count, were refined after results on those cases had been seen, though nothing was fitted to them."}, "values": {"host_band_gap_eV": 2.75, "stable_charges": [2, 1, 0, -1], "transition_levels": [{"charges": "+2/+1", "above_valence_band_eV": 0.47, "below_conduction_band_eV": 2.28}, {"charges": "+1/0", "above_valence_band_eV": 1.14, "below_conduction_band_eV": 1.61}, {"charges": "0/-1", "above_valence_band_eV": 2.11, "below_conduction_band_eV": 0.64}], "capture_of_a_carrier": {"charge_before": 1, "captures": "electron", "zero_phonon_line_eV": 1.61, "relaxation_energy_eV": 0.36, "mean_phonon_energy_meV": 23, "huang_rhys_factor": 15.9, "classical_barrier_to_nonradiative_capture_eV": 1.08, "emission_peak_if_radiative_eV": 1.25, "emission_width_at_300_K_eV": 0.33}}}, "DD-RSH-CAM": {"method": {"name": "DD-RSH-CAM supercell at one k-point, with the atoms relaxed from where r²SCAN+rVV10 left them after a search in PBEsol, and corrected for its size, with r²SCAN+rVV10's changes of energy in a larger supercell of 96 atoms", "program": "Our DFT code, after the semilocal runs in VASP 6.6.1, with our own scripts for the search, the relaxations and the size correction", "known_error": "As it's run here, against 31 measured levels of 4d and 5d metals on a site (21 in Si or Ge), this method was 0.17 eV off on average, or 13% of the gap (32% at worst), and mostly too high, where guessing mid-gap is 25% off. Any that it didn't find in the gap (6) count as at its edge. That passed our mark. It gave no value for 2 more. The tests of the method as it's run here weren't blind: the calculation, and our rules for which values count, were refined after results on those cases had been seen, though nothing was fitted to them."}, "values": {"host_band_gap_eV": 3.36, "stable_charges": [2, 1, 0, -1], "transition_levels": [{"charges": "+2/+1", "above_valence_band_eV": 0.54, "below_conduction_band_eV": 2.82}, {"charges": "+1/0", "above_valence_band_eV": 1.28, "below_conduction_band_eV": 2.07}, {"charges": "0/-1", "above_valence_band_eV": 2.38, "below_conduction_band_eV": 0.98}], "capture_of_a_carrier": {"charge_before": 1, "captures": "electron", "zero_phonon_line_eV": 2.07, "relaxation_energy_eV": 0.39, "mean_phonon_energy_meV": 23, "huang_rhys_factor": 17.3, "classical_barrier_to_nonradiative_capture_eV": 1.8, "emission_peak_if_radiative_eV": 1.68, "emission_width_at_300_K_eV": 0.35}}}}, "agreement": "The functionals r²SCAN+rVV10, HSE06 and DD-RSH-CAM agree that this defect can turn positive (a donor level) or negative (an acceptor level), and that it is stable at a charge of +2, +1, 0 and −1. A level counts here however deep it is, and needn't dope the crystal. Of the levels that can be compared, (+1/0) differs most: r²SCAN+rVV10, HSE06 and DD-RSH-CAM put it 48%, 41% and 38% of the way up their gaps, and differ by 10% of the gap. These results aren't independent: the hybrids start from r²SCAN+rVV10's structures and spins, or from each other's, and try no other charge, and r²SCAN+rVV10 takes HSE06's band edges.", "formation_energy_from_the_elements_in_mid_gap": {"about": "The guest comes from its element at 0 K, and any atom that it replaces returns to its own, so no compound limits their chemical potentials. The Fermi level is in the middle of HSE06's gap, and each method has its own lowest charge there. The elements have r²SCAN's structures and magnetic orders in each method, but for weak moments and moves worth under 0.05 eV, and any change that r²SCAN found in a larger supercell is added in each. Unless it's noted otherwise, the r²SCAN and rev-vdW-DF2 values are VASP's, shifted by our DFT code's difference from it on single points in r²SCAN. The HSE06 value comes from the same code and supercells as its levels, with no dispersion forces. The rev-vdW-DF2 value comes from single points in VASP on r²SCAN's structures and spins, at each charge within 0.5 eV of the lowest in r²SCAN. HSE06's and rev-vdW-DF2's formation energies haven't been checked against measurements. The charge in mid-gap is 0 in r²SCAN+rVV10, 0 in HSE06, +1 in rev-vdW-DF2. HSE06's value rests on elemental Mo, and a hybrid is poorly suited to a metal with partly filled d bands.", "r²SCAN+rVV10": {"program": "VASP, shifted towards our DFT code", "charge": 0, "energy_eV": 3.32}, "HSE06": {"program": "our DFT code", "charge": 0, "energy_eV": 3.0, "by_charge_with_fermi_level_at_valence_band_top_eV": {"+2": 1.39, "+1": 1.86, "0": 3.0, "−1": 5.11}}, "rev-vdW-DF2": {"program": "VASP, shifted towards our DFT code", "charge": 1, "energy_eV": 3.7}, "agreement": {"on_the_sign": "they agree", "spread_eV": 0.7, "spread_as_percent_of_the_mean_size": 21}}, "explaining_quantities": {"about": "These are for the first supercell, and the charges that came out stable, except those whose energy is only an estimate. Each functional relaxes from the last one's structure, and stops once it's predicted to gain under 8 meV more (16 in r²SCAN, after its first step), so distances may be a few hundredths of an Å off its own minimum, or still the last one's. One k-point can split bonds that should be equal, by as much as 6% for a soft centre in a narrow gap, and so a splitting of that size doesn't show a real distortion. A guest's move off its site may be false too. Orbitals are Kohn–Sham ones at the supercell's one k-point, which misses the band edges, and count from that functional's own valence-band top with no correction for the cell's charge, so they aren't transition levels. The nearest atoms needn't all be bonded.", "host_band_edges_on_r²SCAN+rVV10's_structure_with_the_mean_potentials_aligned": {"r²SCAN+rVV10": {"valence_band_top_eV": 0.0, "conduction_band_bottom_eV": 2.4}, "HSE06": {"valence_band_top_eV": -0.29, "conduction_band_bottom_eV": 2.46}}, "host_static_permittivity_in_r²SCAN_principal_values": [7.9, 7.9, 7.9], "r²SCAN+rVV10": {"moments_and_shares": "within VASP's atomic spheres", "nearest_atoms_of_the_replaced_atom_Å": {"Te": [2.83, 2.83, 2.83, 2.83]}, "by_charge": {"+2": {"no_atom_moved_in_this_functional": true, "nearest_atoms_Å": {"Te": [2.63, 2.63, 2.64, 2.64]}, "guest_off_its_site_Å": 0.02, "largest_move_of_a_host_atom_Å": 0.21, "the_cell's_moment_μB": 2, "moment_on_the_guest_μB": 1.74, "highest_filled_orbital": {"eV": -0.25, "percent_on_the_guest": 43}, "lowest_empty_orbital": {"eV": 1.03, "percent_on_the_guest": 68}}, "+1": {"nearest_atoms_Å": {"Te": [2.73, 2.73, 2.74, 2.74]}, "guest_off_its_site_Å": 0.14, "largest_move_of_a_host_atom_Å": 0.2, "the_cell's_moment_μB": 3, "moment_on_the_guest_μB": 2.53, "highest_filled_orbital": {"eV": 0.65, "percent_on_the_guest": 66}, "lowest_empty_orbital": {"eV": 1.26, "percent_on_the_guest": 71}}, "0": {"nearest_atoms_Å": {"Te": [2.79, 2.8, 2.82, 2.82]}, "guest_off_its_site_Å": 0.11, "largest_move_of_a_host_atom_Å": 0.14, "the_cell's_moment_μB": 4, "moment_on_the_guest_μB": 3.19, "highest_filled_orbital": {"eV": 1.19, "percent_on_the_guest": 72}, "lowest_empty_orbital": {"eV": 1.65, "percent_on_the_guest": 74}}, "-1": {"nearest_atoms_Å": {"Te": [2.86, 2.86, 2.86, 2.86]}, "guest_off_its_site_Å": 0.02, "largest_move_of_a_host_atom_Å": 0.04, "the_cell's_moment_μB": 5, "moment_on_the_guest_μB": 3.72, "highest_filled_orbital": {"eV": 1.77, "percent_on_the_guest": 80}, "lowest_empty_orbital": {"eV": 3.23, "percent_on_the_guest": 6}}}}, "HSE06": {"moments_and_shares": "Hirshfeld's and Voronoi's, in our DFT code", "nearest_atoms_of_the_replaced_atom_Å": {"Te": [2.83, 2.83, 2.83, 2.83]}, "by_charge": {"+2": {"no_atom_moved_in_this_functional": true, "nearest_atoms_Å": {"Te": [2.63, 2.63, 2.64, 2.64]}, "guest_off_its_site_Å": 0.02, "largest_move_of_a_host_atom_Å": 0.21, "the_cell's_moment_μB": 2, "moment_on_the_guest_μB": 1.77, "highest_filled_orbital": {"eV": -0.35, "percent_on_the_guest": 7}, "lowest_empty_orbital": {"eV": 1.43, "percent_on_the_guest": 48}}, "+1": {"nearest_atoms_Å": {"Te": [2.7, 2.7, 2.71, 2.72]}, "guest_off_its_site_Å": 0.14, "largest_move_of_a_host_atom_Å": 0.23, "the_cell's_moment_μB": 3, "moment_on_the_guest_μB": 2.58, "highest_filled_orbital": {"eV": 0.46, "percent_on_the_guest": 40}, "lowest_empty_orbital": {"eV": 1.76, "percent_on_the_guest": 52}}, "0": {"nearest_atoms_Å": {"Te": [2.78, 2.79, 2.8, 2.8]}, "guest_off_its_site_Å": 0.08, "largest_move_of_a_host_atom_Å": 0.15, "the_cell's_moment_μB": 4, "moment_on_the_guest_μB": 3.35, "highest_filled_orbital": {"eV": 0.97, "percent_on_the_guest": 49}, "lowest_empty_orbital": {"eV": 2.25, "percent_on_the_guest": 56}}, "-1": {"no_atom_moved_in_this_functional": true, "nearest_atoms_Å": {"Te": [2.86, 2.86, 2.86, 2.86]}, "guest_off_its_site_Å": 0.02, "largest_move_of_a_host_atom_Å": 0.04, "the_cell's_moment_μB": 5, "moment_on_the_guest_μB": 4.04, "highest_filled_orbital": {"eV": 1.67, "percent_on_the_guest": 58}, "lowest_empty_orbital": {"eV": 3.69, "percent_on_the_guest": 3}}}}, "DD-RSH-CAM": {"moments_and_shares": "Hirshfeld's and Voronoi's, in our DFT code", "nearest_atoms_of_the_replaced_atom_Å": {"Te": [2.84, 2.84, 2.84, 2.84]}, "by_charge": {"+2": {"no_atom_moved_in_this_functional": true, "nearest_atoms_Å": {"Te": [2.64, 2.64, 2.65, 2.65]}, "guest_off_its_site_Å": 0.02, "largest_move_of_a_host_atom_Å": 0.21, "the_cell's_moment_μB": 2, "moment_on_the_guest_μB": 1.95, "highest_filled_orbital": {"eV": -0.39, "percent_on_the_guest": 1}, "lowest_empty_orbital": {"eV": 1.89, "percent_on_the_guest": 47}}, "+1": {"nearest_atoms_Å": {"Te": [2.71, 2.71, 2.73, 2.73]}, "guest_off_its_site_Å": 0.15, "largest_move_of_a_host_atom_Å": 0.23, "the_cell's_moment_μB": 3, "moment_on_the_guest_μB": 2.7, "highest_filled_orbital": {"eV": 0.21, "percent_on_the_guest": 31}, "lowest_empty_orbital": {"eV": 2.29, "percent_on_the_guest": 52}}, "0": {"nearest_atoms_Å": {"Te": [2.8, 2.81, 2.82, 2.82]}, "guest_off_its_site_Å": 0.08, "largest_move_of_a_host_atom_Å": 0.15, "the_cell's_moment_μB": 4, "moment_on_the_guest_μB": 3.46, "highest_filled_orbital": {"eV": 0.74, "percent_on_the_guest": 41}, "lowest_empty_orbital": {"eV": 2.88, "percent_on_the_guest": 56}}, "-1": {"no_atom_moved_in_this_functional": true, "nearest_atoms_Å": {"Te": [2.87, 2.87, 2.87, 2.87]}, "guest_off_its_site_Å": 0.02, "largest_move_of_a_host_atom_Å": 0.04, "the_cell's_moment_μB": 5, "moment_on_the_guest_μB": 4.14, "highest_filled_orbital": {"eV": 1.55, "percent_on_the_guest": 55}, "lowest_empty_orbital": {"eV": 4.33, "percent_on_the_guest": 2}}}}}, "structure": {"host": {"relaxed_in": "r²SCAN+rVV10", "relaxed_by": "our DFT code", "cell": {"a": 6.458}, "sites": [["Mg", "3c", 0, 0.5, 0.5], ["Cd", "1a", 0, 0, 0], ["Te", "4e", 0.2529, 0.2529, 0.2529]], "starting_structure": "an ordered model of a disordered alloy, made by putting other elements into a structure from the Materials Project or the Crystallography Open Database and relaxing it with the learned potential PET-OMat"}, "defect_in_r²SCAN+rVV10": {"supercell_vectors_Å": [[6.458, -6.458, 6.458], [6.458, -6.458, -6.458], [6.458, 12.917, 0.0]], "the_16_nearest_atoms_from_the_guest_by_charge_Å": {"+2": [["Te", 1.53, 1.52, 1.51], ["Te", -1.52, -1.53, 1.51], ["Te", 1.52, -1.53, -1.52], ["Te", -1.52, 1.53, -1.53], ["Mg", -3.25, -0.08, -3.25], ["Mg", 3.25, 0.07, -3.24], ["Mg", 0.09, 3.25, -3.25], ["Mg", -0.05, 3.26, 3.24], ["Mg", -3.26, 0.05, 3.24], ["Mg", -0.08, -3.27, -3.25], ["Mg", -3.25, 3.26, 0.06], ["Mg", 0.07, -3.28, 3.24], ["Mg", 3.28, -0.07, 3.24], ["Mg", 3.28, 3.25, -0.08], ["Mg", -3.27, -3.27, -0.08], ["Mg", 3.27, -3.27, 0.06]], "+1": [["Te", 1.57, 1.5, 1.65], ["Te", -1.59, -1.47, 1.66], ["Te", -1.72, 1.65, -1.35], ["Te", 1.73, -1.63, -1.37], ["Mg", -0.04, -3.18, -3.01], ["Mg", 0.03, 3.2, -3.01], ["Mg", -3.28, -0.01, -3.07], ["Mg", 3.29, 0.04, -3.07], ["Mg", -3.26, -3.21, 0.1], ["Mg", 3.26, 3.23, 0.1], ["Mg", 0.01, -3.18, 3.31], ["Mg", -0.01, 3.2, 3.32], ["Mg", 3.27, -0.05, 3.36], ["Mg", -3.28, 0.07, 3.36], ["Mg", 3.34, -3.31, 0.21], ["Mg", -3.35, 3.32, 0.22]], "0": [["Te", -1.7, 1.7, -1.41], ["Te", 1.72, -1.68, -1.44], ["Te", -1.68, -1.59, 1.62], ["Te", 1.64, 1.64, 1.6], ["Mg", -0.01, -3.18, -3.06], ["Mg", 0.01, 3.21, -3.05], ["Mg", -3.25, 0.03, -3.07], ["Mg", 3.26, 0.01, -3.08], ["Mg", -0.04, -3.17, 3.27], ["Mg", 0.02, 3.21, 3.27], ["Mg", 3.22, 0.01, 3.28], ["Mg", -3.29, -3.23, 0.09], ["Mg", -3.24, 0.04, 3.29], ["Mg", 3.28, 3.26, 0.09], ["Mg", 3.32, -3.28, 0.15], ["Mg", -3.32, 3.32, 0.15]], "-1": [["Te", 1.64, -1.64, -1.67], ["Te", -1.64, -1.65, 1.66], ["Te", -1.64, 1.65, -1.66], ["Te", 1.64, 1.66, 1.65], ["Mg", 3.21, -3.2, -0.03], ["Mg", 3.21, 0.02, 3.21], ["Mg", -3.2, -0.01, 3.21], ["Mg", -3.21, 3.21, -0.03], ["Mg", -3.21, -3.21, 0.02], ["Mg", -0.01, -3.21, 3.21], ["Mg", 3.21, 3.22, 0.02], ["Mg", -3.21, 0.03, -3.23], ["Mg", 0.01, 3.22, 3.22], ["Mg", 3.21, -0.02, -3.23], ["Mg", 0.02, -3.21, -3.24], ["Mg", -0.02, 3.23, -3.24]]}}}, "notes": {"on all the methods": ["Charges from +4 to −4 were calculated, in a supercell of 48 atoms whose images lie 11.2 Å apart. There, at one mean-value k-point, away from Γ, VASP relaxed 56 defect structures with PBEsol, and then, with r²SCAN+rVV10, the best at each charge that the defect held. A relaxation stops, often at its first step in the second functional, once it is predicted to gain under 4 meV more in the first or 8 meV in the second (16 after its first step), and that gain is counted. One that runs out of steps may have up to 50 meV left. The size correction (after Kumagai and Oba) uses a static permittivity of 7.9. Of the structures in PBEsol, 16 began from random distortions, at charges of +2, +1, 0 and −1. Where PBEsol left other forms near the best there, the lowest few were relaxed in r²SCAN+rVV10 too. That stage found no clearly lower state that is counted. Afterwards the best structure was relaxed again in r²SCAN+rVV10 with another net moment: 4 μB at 0. Such starting structures were picked by the spins that a hybrid or a second code had found in a first pass, by close d orbitals, or by the next charge's new spin. That gave a lower state, in the first supercell by 0.62 eV at 0 (from 2 to 4 μB).", "Only the nearest neighbours are listed, so longer bonds may be left out.", "Every value leaves out spin–orbit coupling, which in r²SCAN+rVV10 narrows the host's gap by 0.26 eV (11%).", "The host was relaxed with its symmetry kept. On a coarser k-mesh that both codes took, VASP's gap with the supercell's PAW files differs from our DFT code's in HSE06 by −0.081 eV (−3.0%), and in DD-RSH-CAM by −0.085 eV (−2.5%). The conduction-band bottom is set by our DFT code's gap, so depths below it from VASP's cells would change by as much against VASP's own.", "DD-RSH-CAM's share of exact exchange comes from the electronic permittivity in r²SCAN, and wasn't made self-consistent. Fitted to the screening in the random-phase approximation on r²SCAN's bands, its inverse range is 1.11 Å⁻¹.", "The search can still miss a lower structure. In 91 settled defects of a random sample, twelve further random starting structures at each charge that they held lowered the least energy at some Fermi level by over 0.1 eV in 11, in r²SCAN's first supercell. The median of those falls was 0.4 eV (17% of the gap), and the largest 1.9 eV. Counting unstable charges too, 27 of 424 states fell by over 0.1 eV. This record's values include no such further random structures.", "To scale any error here, 0.1 eV is 3.6% of this crystal's gap in HSE06. The tests and other runs of ours that the methods' notes cite mostly used earlier builds of the programs."], "on r²SCAN+rVV10": ["Aligned by the mean electrostatic potential, HSE06's valence-band top lies 0.29 eV below r²SCAN+rVV10's, and its conduction-band bottom 0.06 eV above r²SCAN+rVV10's, whose gap is 2.40 eV with the supercell's settings. Unless it is said below, a deep level stays put while those edges move, so its depth changes by that edge's shift.", "With r²SCAN+rVV10, VASP also relaxed the states that are stable or nearly so in a larger supercell, of 96 atoms whose images lie 15.8 Å apart, and corrected them likewise. That changed their energies by −0.07 eV at +2, 0.00 eV at +1, −0.01 eV at 0 and −0.01 eV at −1. The results include those changes, while the structures and the relaxation that follows a capture are the first cell's. Any other charge takes the change of the nearest one that was repeated. Counting from the valence-band top, the first cell alone gave (+2/+1) at 0.61 eV; (+1/0) at 1.34 eV; (0/−1) at 2.15 eV.", "At a charge of +2, with two unpaired electrons and 93% of the atoms' spin on one Mo, it has 4 Te at 2.64 Å, where Cd had 4 Te at 2.83 Å. At a charge of +1, with three unpaired electrons and 94% of the atoms' spin on one Mo, it has 4 Te at 2.73 Å, where Cd had 4 Te at 2.83 Å. At a charge of 0, with four unpaired electrons and 96% of the atoms' spin on one Mo, it has 4 Te at 2.79 to 2.82 Å, where Cd had 4 Te at 2.83 Å. At a charge of −1, with five unpaired electrons and 96% of the atoms' spin on one Mo, it has 4 Te at 2.86 Å, where Cd had 4 Te at 2.83 Å.", "These energies put the crystal 1 meV per atom above its competing phases of other formulas, which is within the functional's error, so it is taken as level with them, which narrows the chemical potentials' range or fixes them.", "At a charge of +1 the defect can capture an electron from the conduction-band bottom, which frees 1.42 eV. The atoms then move, by 3.1 amu^½ Å in mass-weighted distance, and give 0.29 eV to phonons, so the emission peaks at 1.13 eV. Of that relaxation, 0.09 eV is the correction for the cell's size, mostly for the ions' polarisation beyond it. The motion and its forces are only those within the cell. By the forces that set off that motion, the phonons' mean energy is 24 meV, and so the Huang–Rhys factor is 12. That makes the band 0.20 eV wide at half its height in the cold, and 0.30 eV at 300 K. The two states' parabolas cross 1.1 eV up, which is the classical barrier to capture without light. Any error in HSE06's gap passes into these energies. Stiff modes rule the phonons' mean energy, so the Huang–Rhys factor is a lower bound. This isn't the light of a transition within Mo's own d or f shells, which wasn't calculated. In our tests of an earlier version of this method in GaN, emission peaks were 0.15 to 0.9 eV too low, or 4 to 26% of its gap.", "Where Mo has a partly filled d or f shell, its levels are less sure, since r²SCAN misplaces such a shell.", "With the Fermi level at the valence-band top, the formation energy is 2.31 eV at a charge of +4. By these runs that charge is never stable, and in a larger cell the defect may not keep it.", "No formation energy is given at a charge of −2 or −4, where the spin that lay lowest in PBEsol had some of its charge in a band, so that the one that was kept may be an excited state.", "The size correction reaches 1.9 eV in the first supercell, so the energy at a charge of +3 is less sure. HSE06 often makes so wide a gap too narrow, by a few tenths of an eV or, in the widest, by over 2 eV, so levels may lie further from one edge or both than is given, and one just inside the true gap may be missed. The edges' error also passes into the formation energies of charged states, and of those with a shallow or localised carrier.", "The chemical potentials rest on energies at 0 K in r²SCAN+rVV10, by our DFT code, of the elements, the host and any competing phases, each relaxed within its symmetry and searched for lower magnetic states in small cells. Those phases were picked from lists of known and predicted crystals by earlier calculations and learned potentials' estimates, so one may have been missed. Unmeasured cells that seem to be only the host with a little of the guest weren't counted.", "The potentials depend on a compound of which our lists have no measured structure. If it isn't really so stable, the defect would usually cost less."], "on HSE06": ["Our DFT code then relaxed the perfect cell and twelve of the defect's structures in HSE06, on the same lattice but without dispersion forces. The perfect cell's atoms hardly moved. The valence-band top and the gap of 2.75 eV are HSE06's by our DFT code for the crystal's own cell, whose atoms were relaxed likewise, but on a k-mesh and with its symmetry kept. That hardly changed the gap.", "At each structure's end our DFT code searched for a lower electronic state, with the net spin free. The atoms were held in that search, so it can miss a state that is lower only once they have moved. At a charge of −4 it found a state 0.69 eV lower, with a net moment of 4.0 μB, which isn't counted, since a carrier is in a band or a wide orbital there, which gains too much by exchange with itself in so small a cell.", "With r²SCAN+rVV10, VASP also relaxed the states that are stable or nearly so in a larger supercell, of 96 atoms whose images lie 15.8 Å apart, and corrected them likewise. That changed their energies by −0.07 eV at +2, 0.00 eV at +1, −0.01 eV at 0 and −0.01 eV at −1. HSE06 wasn't run in that cell, and its energies at those charges are given the same changes. Any other charge takes the change of the nearest one that was repeated.", "As the Fermi level rises through the gap, the defect's charge goes from +2 to +1, then 0, then −1. (+2/+1) lies 0.47 eV above the valence-band top and 2.28 eV below the conduction-band bottom. (+1/0) lies 1.14 eV above the valence-band top and 1.61 eV below the conduction-band bottom. (0/−1) lies 2.11 eV above the valence-band top and 0.64 eV below the conduction-band bottom.", "Counting from the valence-band top, the study from r²SCAN+rVV10's energies, in the same gap, has (+2/+1) at 0.68 eV; (+1/0) at 1.33 eV; (0/−1) at 2.14 eV.", "At a charge of +2, with two unpaired electrons and 88% of the atoms' spin on one Mo, it has 4 Te at 2.64 Å, where Cd had 4 Te at 2.83 Å. At a charge of +1, with three unpaired electrons and 86% of the atoms' spin on one Mo, it has 4 Te at 2.71 Å, where Cd had 4 Te at 2.83 Å. At a charge of 0, with four unpaired electrons and 84% of the atoms' spin on one Mo, it has 4 Te at 2.79 Å, where Cd had 4 Te at 2.83 Å. At a charge of −1, with five unpaired electrons and 81% of the atoms' spin on one Mo, it has 4 Te at 2.86 Å, where Cd had 4 Te at 2.83 Å.", "In HSE06 some of the charge is in a band at a charge of −2, so that state is left out.", "The defect's own relaxation in HSE06 gained 0.05 eV at +4, 0.01 eV at +3, 0.00 eV at +2, 0.01 eV at +1, 0.02 eV at 0, 0.00 eV at −1 and 0.02 eV at −4.", "At a charge of +1 the defect can capture an electron from the conduction-band bottom, which frees 1.61 eV. The atoms then move, by 3.6 amu^½ Å in mass-weighted distance, and give 0.36 eV to phonons, so the emission peaks at 1.25 eV. Of that relaxation, 0.09 eV is the correction for the cell's size, mostly for the ions' polarisation beyond it. The motion and its forces are only those within the cell. By the forces that set off that motion, the phonons' mean energy is 23 meV, and so the Huang–Rhys factor is 16. That makes the band 0.21 eV wide at half its height in the cold, and 0.33 eV at 300 K. The two states' parabolas cross 1.1 eV up, which is the classical barrier to capture without light. Any error in HSE06's gap passes into these energies. Stiff modes rule the phonons' mean energy, so the Huang–Rhys factor is a lower bound. This isn't the light of a transition within Mo's own d or f shells, which wasn't calculated. This hybrid's light, as it's calculated here, wasn't checked against measurement.", "Where Mo has a partly filled d or f shell, its levels are less sure, since its starting structures and spins come from semilocal functionals, and a hybrid too can misplace such a shell.", "HSE06 often makes so wide a gap too narrow, by a few tenths of an eV or, in the widest, by over 2 eV, so levels may lie further from one edge or both than is given, and one just inside the true gap may be missed."], "on DD-RSH-CAM": ["Our DFT code then relaxed the perfect cell and twelve of the defect's structures in DD-RSH-CAM, on the same lattice but without dispersion forces. The perfect cell's atoms moved by up to 0.01 Å, which gained 0.00 eV, and the defect's structures were given the same moves beforehand. The valence-band top and the gap of 3.36 eV are DD-RSH-CAM's by our DFT code for the crystal's own cell, whose atoms were relaxed likewise, but on a k-mesh and with its symmetry kept. That narrowed the gap by 0.01 eV. DD-RSH-CAM's share of exact exchange falls from 100% at short range to 18% at long range, which is the inverse of the crystal's electronic permittivity, and is half way between at 0.4 Å.", "At each structure's end our DFT code searched for a lower electronic state, with the net spin free. The atoms were held in that search, so it can miss a state that is lower only once they have moved. For the states that count it found none more than 0.03 eV lower.", "With r²SCAN+rVV10, VASP also relaxed the states that are stable or nearly so in a larger supercell, of 96 atoms whose images lie 15.8 Å apart, and corrected them likewise. That changed their energies by −0.07 eV at +2, 0.00 eV at +1, −0.01 eV at 0 and −0.01 eV at −1. DD-RSH-CAM wasn't run in that cell, and its energies at those charges are given the same changes. Any other charge takes the change of the nearest one that was repeated.", "As the Fermi level rises through the gap, the defect's charge goes from +2 to +1, then 0, then −1. (+2/+1) lies 0.54 eV above the valence-band top and 2.82 eV below the conduction-band bottom. (+1/0) lies 1.28 eV above the valence-band top and 2.07 eV below the conduction-band bottom. (0/−1) lies 2.38 eV above the valence-band top and 0.98 eV below the conduction-band bottom.", "Counting from the valence-band top, the study from r²SCAN+rVV10's energies, in HSE06's gap of 2.8 eV, has (+2/+1) at 0.68 eV; (+1/0) at 1.33 eV; (0/−1) at 2.14 eV. That puts (+2/+1) 2.08 eV, (+1/0) 1.42 eV and (0/−1) 0.61 eV below HSE06's conduction-band bottom.", "At a charge of +2, with two unpaired electrons and 94% of the atoms' spin on one Mo, it has 4 Te at 2.64 Å, where Cd had 4 Te at 2.84 Å. At a charge of +1, with three unpaired electrons and 90% of the atoms' spin on one Mo, it has 4 Te at 2.72 Å, where Cd had 4 Te at 2.84 Å. At a charge of 0, with four unpaired electrons and 87% of the atoms' spin on one Mo, it has 4 Te at 2.80 to 2.82 Å, where Cd had 4 Te at 2.84 Å. At a charge of −1, with five unpaired electrons and 83% of the atoms' spin on one Mo, it has 4 Te at 2.87 Å, where Cd had 4 Te at 2.84 Å.", "In DD-RSH-CAM some of the charge is in a band at a charge of −2 and −4, so those are left out.", "The defect's own relaxation in DD-RSH-CAM gained 0.10 eV at +4, 0.01 eV at +3, 0.00 eV at +2, 0.01 eV at +1, 0.02 eV at 0 and 0.00 eV at −1.", "At a charge of +1 the defect can capture an electron from the conduction-band bottom, which frees 2.07 eV. The atoms then move, by 3.8 amu^½ Å in mass-weighted distance, and give 0.39 eV to phonons, so the emission peaks at 1.68 eV. Of that relaxation, 0.09 eV is the correction for the cell's size, mostly for the ions' polarisation beyond it. The motion and its forces are only those within the cell. By the forces that set off that motion, the phonons' mean energy is 23 meV, and so the Huang–Rhys factor is 17. That makes the band 0.22 eV wide at half its height in the cold, and 0.35 eV at 300 K. The two states' parabolas cross 1.8 eV up, which is the classical barrier to capture without light. Any error in DD-RSH-CAM's gap passes into these energies. Stiff modes rule the phonons' mean energy, so the Huang–Rhys factor is a lower bound. This isn't the light of a transition within Mo's own d or f shells, which wasn't calculated. This hybrid's light, as it's calculated here, wasn't checked against measurement.", "Where Mo has a partly filled d or f shell, its levels are less sure, since its starting structures and spins come from semilocal functionals, and a hybrid too can misplace such a shell."]}, "run_times": ["HSE06 single point, with a search for lower states, in our DFT code, 2 runs (48 atoms): 160 to 409 s each on 8 vCPUs (AMD EPYC).", "HSE06 relaxation, with a search for lower states, in our DFT code, 13 runs (48 atoms): 78 to 2,776 s each on 8 vCPUs (AMD EPYC, Intel Xeon).", "HSE06 band edges of the host in our DFT code (8 atoms): 6 s on 16 vCPUs (AMD EPYC).", "HSE06 relaxation of the host's own cell in our DFT code (8 atoms): 12 s on 8 vCPUs (Intel Xeon).", "HSE06 band edges of the host in our DFT code (8 atoms): 13 s on 8 vCPUs (Intel Xeon).", "DD-RSH-CAM single point, with a search for lower states, in our DFT code, 2 runs (48 atoms): 216 to 630 s each on 8 vCPUs (AMD EPYC).", "DD-RSH-CAM relaxation, with a search for lower states, in our DFT code, 13 runs (48 atoms): 153 to 6,354 s each on 8 vCPUs (AMD EPYC, Intel Xeon).", "DD-RSH-CAM band edges of the host in our DFT code (8 atoms): 9 s on 16 vCPUs (AMD EPYC).", "DD-RSH-CAM relaxation of the host's own cell in our DFT code (8 atoms): 51 s on 8 vCPUs (Intel Xeon).", "DD-RSH-CAM band edges of the host in our DFT code (8 atoms): 52 s on 8 vCPUs (Intel Xeon).", "HSE06 single point of a reference in our DFT code, 2 runs (1 to 2 atoms): 11 to 17 s each on 8 vCPUs (AMD EPYC).", "r²SCAN+rVV10 single point, with a search for lower states, in our DFT code, 5 runs (48 atoms): 107 to 256 s each on 8 vCPUs (AMD EPYC, Intel Xeon).", "r²SCAN+rVV10 single point of a reference in our DFT code, 2 runs (1 to 2 atoms): 4 s each on 8 vCPUs (AMD EPYC)."]}